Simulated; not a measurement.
{"formula": "ZrVSi2O7", "space_group": "C2", "property": "phonon spectrum", "method": {"name": "harmonic phonons by finite displacements in r²SCAN+U", "program": "The DFT code for the forces and phonopy 4.13 for the dynamical matrices, with our own scripts for the force constants, their interpolation and the sums", "known_error": "In our tests of r²SCAN on magnetic insulators, mostly with a U, the highest optical frequency at Γ, without any longitudinal shift, was typically 1% from the measured one and at worst 35% (17 crystals), and the entropy, which lacks the spins' part, up to 22% too low (4). Those tests had phonopy's usual interpolation, and not this one, which hasn't been tested against measurement. It's least sure for the softest sound waves, which it can make too stiff or too soft, and so for the displacements, above all in layers, chains or molecules."}, "notes": ["The force constants are from frozen waves at 6 distinct wavevectors, on a superlattice that is at least 9 Å across.", "The LO–TO splitting is from Born charges and ε∞ found by perturbation theory with PBEsol+U, on the crystal as relaxed in PBEsol+U, with a U of 2.4 eV on V, so the longitudinal modes and the highest frequency are less sure than the rest.", "The optical frequencies at Γ are without the shift of the longitudinal modes.", "On a superlattice under 10 Å across the displacements may be off by 5% or more, since it has few of the long waves on which they rest.", "The sums over the modes are given whether or not the crystal survives to each temperature, and leave out anharmonicity, thermal expansion and the spins' part.", "An instability between the calculated wavevectors could be missed, as could a weak one to a uniform strain.", "The Debye temperature is that of a Debye spectrum with the same mean frequency, and can lie far from the usual one, which rests on the sound waves.", "Wavevectors q are in the reciprocal axes of the conventional cell. After ≡ comes the shortest equivalent one.", "The remaining notes are on the crystal's structure and ground state.", "In our tests on oxides, the gap in r²SCAN with a U missed measured ones by 0.5 eV on average, and was about as often too wide as too narrow.", "r²SCAN+U can choose the wrong magnetic order, or give one to a crystal that really has none."], "values": {"has_imaginary_modes": false, "highest_frequency_cm-1": 1240, "optical_frequencies_at_gamma_cm-1": [141, 151, 174, 192, 194, 225, 237, 249, 305, 310, 358, 368, 383, 387, 414, 431, 467, 496, 499, 506, 550, 556, 690, 848, 878, 896, 916, 924, 951, 1182], "highest_longitudinal_frequency_at_gamma_cm-1": 1240, "frequencies_at_zone_boundary_cm-1": {"q = (1, 0, 1/2) ≡ (0, 1, 1/2)": [68, 101, 127, 150, 162, 182, 190, 208, 217, 224, 236, 296, 312, 341, 351, 368, 396, 424, 434, 474, 483, 503, 541, 557, 562, 700, 852, 881, 911, 931, 942, 979, 1186], "q = (1/2, 1/2, 0)": [87, 102, 140, 149, 162, 188, 201, 203, 218, 248, 255, 283, 305, 340, 352, 385, 417, 432, 446, 463, 484, 495, 538, 559, 604, 668, 852, 890, 916, 929, 946, 974, 1214], "q = (1/2, 1/2, 1/2)": [100, 108, 140, 149, 174, 185, 199, 210, 219, 249, 257, 279, 299, 312, 358, 388, 415, 432, 436, 466, 483, 523, 534, 563, 565, 668, 846, 883, 903, 929, 943, 1006, 1196], "q = (0, 0, 1/2)": [102, 129, 140, 151, 176, 196, 206, 225, 238, 258, 266, 280, 302, 346, 360, 375, 385, 419, 445, 468, 495, 498, 511, 532, 571, 692, 867, 894, 900, 915, 927, 1056, 1194], "q = (1, 0, 0) ≡ (0, 1, 0)": [124, 142, 146, 148, 176, 185, 197, 221, 238, 255, 274, 283, 295, 359, 361, 375, 394, 434, 445, 466, 480, 489, 508, 519, 587, 708, 854, 880, 912, 926, 946, 1010, 1188]}, "dispersion_cm-1": {"(ζ, 0, 0)": {"ζ = 0": [0, 0, 0, 141, 156, 174, 192, 194, 225, 237, 272, 305, 310, 358, 381, 383, 389, 414, 431, 496, 498, 506, 518, 556, 629, 690, 850, 878, 912, 924, 949, 951, 1227], "ζ = 1/2*": [105, 113, 126, 148, 171, 186, 200, 208, 210, 231, 244, 290, 310, 346, 362, 382, 422, 433, 450, 466, 481, 492, 523, 561, 603, 681, 856, 880, 914, 935, 941, 971, 1217], "ζ = 1": [124, 142, 146, 148, 176, 185, 197, 221, 238, 255, 274, 283, 295, 359, 361, 375, 394, 434, 445, 466, 480, 489, 508, 519, 587, 708, 854, 880, 912, 926, 946, 1010, 1188]}, "(0, ζ, 0)": {"ζ = 0": [0, 0, 0, 144, 151, 174, 194, 202, 225, 241, 249, 306, 310, 368, 382, 387, 396, 414, 448, 467, 498, 499, 522, 550, 577, 691, 848, 896, 916, 924, 949, 1000, 1182], "ζ = 1/2*": [75, 97, 121, 152, 169, 183, 196, 202, 228, 255, 256, 286, 301, 368, 370, 383, 399, 419, 444, 470, 492, 494, 517, 534, 582, 700, 852, 892, 911, 928, 943, 1005, 1185], "ζ = 1": [124, 142, 146, 148, 176, 185, 197, 221, 238, 255, 274, 283, 295, 359, 361, 375, 394, 434, 445, 466, 480, 489, 508, 519, 587, 708, 854, 880, 912, 926, 946, 1010, 1188]}, "(0, 0, ζ)": {"ζ = 0": [0, 0, 0, 141, 154, 177, 192, 194, 226, 237, 251, 305, 358, 367, 369, 383, 406, 420, 431, 468, 496, 500, 506, 550, 556, 690, 855, 878, 916, 924, 951, 1037, 1193], "ζ = 1/4*": [81, 86, 122, 137, 162, 178, 201, 214, 226, 239, 253, 295, 343, 355, 369, 382, 392, 420, 436, 470, 491, 502, 513, 532, 568, 691, 862, 882, 912, 919, 938, 1047, 1193], "ζ = 1/2": [102, 129, 140, 151, 176, 196, 206, 225, 238, 258, 266, 280, 302, 346, 360, 375, 385, 419, 445, 468, 495, 498, 511, 532, 571, 692, 867, 894, 900, 915, 927, 1056, 1194]}}, "density_of_states": {"bin_width_cm-1": 100, "percent_of_modes": [3, 17, 16, 13, 15, 11, 3, 0, 6, 11, 1, 2, 1]}, "mean_frequency_cm-1": 467, "mean_frequency_by_element_cm-1": {"Zr": 227, "V": 230, "Si": 591, "O": 500}, "debye_temperature_of_the_mean_frequency_K": 897, "widest_gap_cm-1": 134, "branch_groups": [{"branches": 25, "range_cm-1": [0, 638], "kinetic_energy_percent": {"O": 63, "Si": 14, "V": 12, "Zr": 12}}, {"branches": 1, "range_cm-1": [661, 708], "kinetic_energy_percent": {"Si": 58, "O": 41}}, {"branches": 1, "range_cm-1": [842, 871], "kinetic_energy_percent": {"O": 85, "Si": 14}}, {"branches": 5, "range_cm-1": [878, 1057], "kinetic_energy_percent": {"O": 65, "Si": 34}}, {"branches": 1, "range_cm-1": [1182, 1240], "kinetic_energy_percent": {"O": 83, "Si": 16}}], "zero_point_energy_meV_per_atom": 86.9, "vibrational_free_energy_meV_per_atom": {"50 K": 87, "100 K": 86, "200 K": 79, "298 K": 66, "600 K": -5, "1000 K": -152}, "vibrational_entropy_J_per_K_mol_atoms": {"50 K": 0.6, "100 K": 3.2, "200 K": 9.6, "298 K": 15.5, "600 K": 29.2, "1000 K": 40.9}, "isochoric_heat_capacity_J_per_K_mol_atoms": {"50 K": 1.8, "100 K": 6.0, "200 K": 12.7, "298 K": 16.7, "600 K": 21.9, "1000 K": 23.7}, "isochoric_specific_heat_at_298_K_J_per_g_K": 0.592, "mean_on_site_force_constant_N_per_m": {"Zr": 368, "V": 183, "Si": 726, "O": 318}, "rms_displacement_along_one_axis_at_298_K_Å": {"Zr": 0.059, "V": 0.068, "Si": 0.061, "O": 0.085}, "rms_displacement_along_one_axis_at_0_K_Å": {"Zr": 0.033, "V": 0.041, "Si": 0.04, "O": 0.057}, "rms_displacement_by_axis_at_298_K_Å": {"Zr": {"a": 0.059, "b": 0.059, "c": 0.061}, "V": {"a": 0.069, "b": 0.065, "c": 0.072}, "Si": {"a": 0.058, "b": 0.066, "c": 0.058}, "O": {"a": 0.08, "b": 0.091, "c": 0.085}}}, "structure": {"cell": {"a": 6.561, "b": 8.528, "c": 4.719, "beta": 102.06}, "sites": [["Zr", "2a", 0, 0, 0], ["V", "2a", 0, 0.3752, 0], ["Si", "4c", 0.222, 0.6867, 0.4086], ["O", "2b", 0, 0.6827, 0.5], ["O", "4c", 0.112, 0.1853, 0.2823], ["O", "4c", 0.227, 0.8448, 0.2134], ["O", "4c", 0.2462, 0.5317, 0.2172]], "relaxed_in": "r²SCAN+U (U = 1 eV on V)", "starting_structure": "a calculated one from the Open Quantum Materials Database"}, "ground_state": {"method": "r²SCAN+U", "program": "dft", "energy_above_hull_meV_per_atom": 53, "magnetic_order": "antiferromagnetic"}, "notes_on_the_results": {"notes": ["For the interpolation, each force constant, apart from the dipoles' part, which is summed by Ewald's method, is shared among its pair's periodic images, with weights that fall as the seventh power of their distance, and the shares are then adjusted to meet Born and Huang's conditions of rotational invariance and zero stress. That leaves the modes at the superlattice's own wavevectors as they were calculated.", "The zone's boundary is listed only where a wave doubles the cell. The softest mode there has 63% of its kinetic energy on O, 17% on Zr and 11% on V. O moves furthest.", "The forces are those of its calculated antiferromagnetic order at 0 K.", "The dispersion's lines are in the reciprocal axes of the conventional cell, and run from Γ up to the wave that doubles the primitive cell. A point with * is interpolated, which is least sure for the lowest branches, and can make a real mode imaginary, or an imaginary one real. At ζ = 0 the longitudinal modes have their shift for that direction. On a superlattice under 10 Å across, a low mode with * can be off by half or more, as one was in our test of HfVGe."]}, "run_times": {"this_property": ["r²SCAN+U single point, 155 runs (spin-polarised): from 24 s (22 atoms, 96 k-points) to 56 s (44 atoms, 48 k-points) on 16 vCPUs, summing to 93 min.", "PBEsol+U single point (22 atoms, 36 k-points, spin-polarised): 22 s on 4 vCPUs (AMD EPYC).", "PBEsol+U single point (22 atoms, 144 k-points, spin-polarised): 23 s on 16 vCPUs (AMD EPYC).", "PBEsol+U relaxation (22 atoms, 36 k-points, spin-polarised, 6 steps): 17 s on 16 vCPUs (AMD EPYC).", "PBEsol+U single point with band energies, 2 runs (22 atoms, 144 k-points, spin-polarised): 23 s (bands at 15 k-points) and 36 s (bands at 107 k-points) on 16 vCPUs (AMD EPYC).", "PBEsol+U DFPT permittivity and Born charges with their ground state (22 atoms, 60 k-points, further k-points of its own for the field's response, spin-polarised): 52 s on 16 vCPUs (AMD EPYC).", "phonopy, phonon spectrum and thermal properties from given force constants (11 atoms): 3 s on 4 vCPUs (AMD EPYC).", "phonopy, phonon spectrum and thermal properties from given force constants (11 atoms): 15 s on 1 vCPU (Intel Xeon).", "phonopy, phonon density of states from given force constants (11 atoms): 5 s on 1 vCPU (Intel Xeon).", "phonopy, phonon dispersion from given force constants (11 atoms): 1 s on 1 vCPU (Intel Xeon).", "Together these used 25 vCPU-hours."]}}